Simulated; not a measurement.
{"formula": "TiS2", "space_group": "P-3m1", "property": "Seebeck coefficient against doping and temperature", "of": {"carriers": "holes"}, "method": {"name": "Boltzmann equation at a constant relaxation time, on r²SCAN's bands with spin–orbit coupling and without rVV10", "program": "The DFT code and BoltzTraP2 26.3.1", "known_error": "In our tests on six undoped semimetals at 300 K, it had the wrong sign in four, and missed the measured coefficients by 9 to 177 μV/K. In our tests on 18 doped crystals with gaps under 1 eV in r²SCAN, it missed 76 measured coefficients by 24 μV/K in the median, and nine in ten by under 100."}, "notes": ["BoltzTraP2 interpolated the bands from 353 k-points that symmetry leaves distinct, and misses further points near the edges by about 1 meV.", "The undoped values hang on the gap, and the coefficient above all on the assumption that electrons and holes have the same relaxation time.", "Each mass is that of one parabolic band with as many holes and the same conductivity or Seebeck coefficient. Those are of the holes alone, and count the undoped crystal's own among them.", "The values without an axis are for grains of all orientations side by side.", "While one sign of carrier conducts, the coefficient depends on how the relaxation time changes with energy, and not on its length. The second set of values has scattering in proportion to the density of states, which in doped crystals missed measurements by more, nearly always falling short, and sometimes had the wrong sign.", "Doping only moves the Fermi level in the static crystal's bands, which is crude at 10²¹ per cm³. Phonon drag and polarons are left out, and whether the crystal can be so doped or so heated isn't calculated."], "caution": "Some of these results are doubtful; see the notes after them.", "structure": {"cell": {"a": 3.411, "c": 5.74}, "sites": [["Ti", "1a", 0, 0, 0], ["S", "2d", "1/3", "2/3", 0.2448]], "relaxed_in": "r²SCAN+rVV10", "starting_structure": "a measured one from the Crystallography Open Database"}, "values": {"net_doping_per_cm3": [1e+18, 1e+19, 1e+20, 1e+21], "seebeck_coefficient_microvolt_per_K": {"300 K": [132, 211, 125, 43], "600 K": [71, 100, 186, 81], "900 K": [56, 65, 128, 110]}, "seebeck_coefficient_with_scattering_by_density_of_states_microvolt_per_K": {"300 K": [194, 132, 21, 30], "600 K": [115, 116, 86, 51], "900 K": [98, 99, 102, 69]}, "seebeck_coefficient_by_axis_microvolt_per_K": {"a": {"300 K": [147, 207, 110, 43], "600 K": [58, 87, 170, 81], "900 K": [32, 41, 108, 110]}, "c": {"300 K": [-76, 293, 254, 42], "600 K": [144, 178, 261, 82], "900 K": [167, 173, 207, 113]}}, "conductivity_over_relaxation_time_1e18_per_ohm_m_s": {"300 K": [0.47, 1.1, 8.0, 56], "600 K": [3.6, 3.8, 7.8, 55], "900 K": [10, 10, 12, 53]}, "conductivity_over_relaxation_time_by_axis_1e18_per_ohm_m_s": {"a": {"300 K": [0.66, 1.6, 11, 61], "600 K": [4.6, 4.8, 9.7, 60], "900 K": [12, 12, 14, 59]}, "c": {"300 K": [0.096, 0.15, 2.5, 46], "600 K": [1.6, 1.6, 4.0, 43], "900 K": [5.3, 5.4, 7.2, 41]}}, "undoped_seebeck_coefficient_microvolt_per_K": {"300 K": 89, "600 K": 67, "900 K": 55}, "undoped_seebeck_coefficient_with_scattering_by_density_of_states_microvolt_per_K": {"300 K": 196, "600 K": 115, "900 K": 98}, "undoped_seebeck_coefficient_by_axis_microvolt_per_K": {"a": {"300 K": 109, "600 K": 55, "900 K": 31}, "c": {"300 K": -143, "600 K": 140, "900 K": 166}}, "undoped_conductivity_over_relaxation_time_1e18_per_ohm_m_s": {"300 K": 0.44, "600 K": 3.6, "900 K": 10}, "undoped_conductivity_over_relaxation_time_by_axis_1e18_per_ohm_m_s": {"a": {"300 K": 0.61, "600 K": 4.6, "900 K": 12}, "c": {"300 K": 0.1, "600 K": 1.5, "900 K": 5.3}}, "undoped_carriers_of_each_sign_per_cm3": {"300 K": 2.9e+18, "600 K": 3.2e+19, "900 K": 1e+20}, "fermi_level_below_the_valence_band_top_eV": {"300 K": [-0.02, 0.02, 0.11, 0.29], "600 K": [-0.01, 0.0, 0.07, 0.28], "900 K": [0.01, 0.01, 0.05, 0.26]}, "conductivity_mass_in_electron_masses": {"300 K": [0.27, 0.28, 0.35, 0.5], "600 K": [0.38, 0.38, 0.4, 0.52], "900 K": [0.45, 0.45, 0.46, 0.54]}, "seebeck_mass_in_electron_masses": {"300 K": [0.58, 0.62, 1.0, 1.4], "600 K": [1.1, 1.1, 1.2, 1.4], "900 K": [1.3, 1.3, 1.3, 1.4]}, "highest_power_factor_over_relaxation_time_1e10_W_per_m_K2_s": {"300 K": 17, "600 K": 43, "900 K": 66}, "doping_at_that_power_factor_per_cm3": {"300 K": 3e+20, "600 K": 4e+20, "900 K": 7e+20}, "seebeck_coefficient_at_that_power_factor_microvolt_per_K": {"300 K": 90, "600 K": 126, "900 K": 128}, "with_a_coefficient_of_at_least_100_microvolt_per_K": {"highest_power_factor_over_relaxation_time_1e10_W_per_m_K2_s": {"300 K": 16}, "doping_at_that_power_factor_per_cm3": {"300 K": 2e+20}, "seebeck_coefficient_at_that_power_factor_microvolt_per_K": {"300 K": 101}}, "gap_of_these_bands_eV": 0.11}, "ground_state": {"method": "r²SCAN+rVV10", "program": "dft", "energy_above_hull_meV_per_atom": 0, "magnetic_order": "none"}, "notes_on_the_results": {"notes": ["The undoped crystal's own electrons and holes change the coefficient by 10 μV/K or more up to 10¹⁹ per cm³ at 300 K, up to 10²⁰ at 600 K and up to 10²⁰ at 900 K, and the second set's often at heavier doping and lower temperature too. Those values hang on the gap, and on giving electrons and holes the same relaxation time. r²SCAN usually makes a gap too narrow. HSE06 gives these bands a gap of 0.57 eV.", "The bands have a gap of 0.11 eV, against a gap of 0.14 eV without spin–orbit coupling. A narrow gap or an overlap can change much with the method, and these results with it.", "Within 0.3 eV of their top, the valence bands have maxima at Γ (one valley), at Γ (one valley, 0.05 eV lower) and at Γ (one valley, 0.20 eV lower).", "The highest power factor is sought among the dopings of 10¹⁷ to 10²¹ per cm³ that give the coefficient the carriers' own sign, and leave the Fermi level within 0.5 eV of the gap. At 300 K its coefficient is under 100 μV/K in size, so the carriers' own conduction of heat would leave a poor thermoelectric.", "The remaining notes are on the crystal's structure and ground state.", "In r²SCAN+rVV10, a gap as narrow as this crystal's is often half the real one, or less."]}, "run_times": {"this_property": ["r²SCAN single point, 2 runs (3 atoms): 3 s (196 k-points) and 8 s (847 k-points) on 4 vCPUs.", "r²SCAN single point with band energies, 3 runs (3 atoms, 450 k-points): from 4 s (bands at 20 k-points) to 6 s (bands at 232 k-points) on 4 vCPUs, summing to 14 s.", "r²SCAN+SOC single point with band energies, 2 runs (3 atoms, 375 k-points): 14 s (bands at 99 k-points) and 19 s (bands at 94 k-points) on 4 vCPUs (Intel Xeon).", "r²SCAN+SOC single point with band energies (3 atoms, 375 k-points, bands at 200 k-points): 10 s on 16 vCPUs (Intel Xeon).", "BoltzTraP2, band interpolation and Boltzmann transport (3 atoms, 6 bands, 353 irreducible k-points): 11 s on 4 vCPUs (AMD EPYC).", "BoltzTraP2, band interpolation and search for valleys (3 atoms, 6 bands, 353 irreducible k-points): 8 s on 4 vCPUs (AMD EPYC).", "Together these used 7.8 vCPU-minutes."]}}